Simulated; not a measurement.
{"formula": "HfZr2Au6", "space_group": "C2/m", "property": "relaxed structure and formation energy", "method": {"name": "r²SCAN", "program": "our DFT code", "known_error": "On alloys and other crystals with few anions or none in our tests, it missed measured formation enthalpies by 0.05 eV per atom and volumes by 1.5% on average. Its competing phases and elements may have used any of our builds. Put on one zero, their energies agreed within 0.13 meV per atom in nine of ten, but about one magnetic run in fifty ended in another state."}, "notes": ["A learned potential took the relaxation's first steps, and DFT finished it. No distortion of lower symmetry was looked for, except any that an order of spins or orbitals brings, so the crystal may be unstable against one.", "The values with spin–orbit coupling rest on a further run, with no atom moved. All the others leave it out. In our tests on six compounds, our DFT code and VASP differed by 0.01 eV per atom on average in the coupling's effect on the formation energy.", "The hull is built from a list of measured and predicted phases of these elements, in the same method. Most of those were relaxed by a learned potential and then loosely by DFT, which in a few left the potential's cell as it was.", "In our tests the cohesive energies of 22 transition metals missed by 0.4 eV per atom on average, and a compound carries its elements' errors in proportion.", "The states at the Fermi level are averaged over about 0.1 eV.", "A label such as Au1 counts that element's sites, in the structure's order.", "The formation energy is relative to hcp Hf, ω-Zr (lower in r²SCAN than its usual form) and fcc Au.", "Our list of phases has no other structure of this formula, so none was compared."], "structure": {"cell": {"a": 5.008, "b": 15.646, "c": 4.992, "beta": 119.84}, "sites": [["Hf", "2a", 0, 0, 0], ["Zr", "4h", 0, 0.1656, 0.5], ["Au", "4i", 0.3334, 0, 0.6672], ["Au", "8j", 0.1694, 0.3357, 0.8359]], "relaxed_in": "r²SCAN", "before_relaxation": {"source": "a calculated one from the Alexandria database", "space_group": "C2/m", "cell": {"a": 5.06, "b": 15.687, "c": 5.036, "beta": 119.79}, "sites": [["Hf", "2a", 0, 0, 0], ["Zr", "4h", 0, 0.1658, 0.5], ["Au", "4i", 0.3328, 0, 0.667], ["Au", "8j", 0.1697, 0.336, 0.8359]]}}, "values": {"formation_energy_eV_per_atom": -0.576, "energy_above_hull_meV_per_atom": 47, "cohesive_energy_eV_per_atom": 4.83, "band_gap_eV": 0.0, "states_at_fermi_level_per_eV_per_atom": 0.46, "unenhanced_sommerfeld_coefficient_mJ_per_K2_per_mol_of_atoms": 1.09, "density_g_per_cm3": 15.1, "volume_Å3_per_atom": 18.85, "magnetic_order": "none", "formation_energy_with_spin_orbit_eV_per_atom": -0.608, "band_gap_with_spin_orbit_eV": 0.0, "states_at_fermi_level_with_spin_orbit_per_eV_per_atom": 0.44, "dimensions_of_bonding": 3, "is_polar": false, "nearest_neighbours_Å": {"Au–Au": 2.87, "Hf–Au": 2.88, "Zr–Au": 2.88}, "neighbours": {"Hf": "10 Au at 2.88 to 2.94 Å and 4 Zr at 3.60 Å", "Zr": "10 Au at 2.88 to 3.03 Å, 2 Hf at 3.60 Å and 2 Zr at 3.64 Å", "Au1": "5 Au at 2.88 to 2.96 Å, 3 Hf (1 at 2.88, 1 at 2.89 and 1 at 2.90 Å) and 2 Zr at 2.97 Å", "Au2": "5 Au at 2.87 to 3.04 Å, 4 Zr (2 at 2.88, 1 at 2.91 and 1 at 3.03 Å) and 1 Hf at 2.94 Å"}, "lowest_mixture_of_other_formulas": [{"formula": "ZrAu2", "space_group": "I4/mmm", "share_of_atoms": 0.667, "formation_energy_eV_per_atom": -0.637, "structure_is_from": "the Materials Project"}, {"formula": "HfAu2", "space_group": "I4/mmm", "share_of_atoms": 0.333, "formation_energy_eV_per_atom": -0.596, "structure_is_from": "the Materials Project"}], "energy_above_that_mixture_meV_per_atom": 47}, "notes_on_the_results": {"notes": ["No lower state came from starting with parallel or opposed spins."]}, "run_times": {"relaxation_and_ground_state": ["The learned potential PET-MAD, first guess at the structure, which DFT may not use (9 atoms): 10 s on 4 vCPUs (Intel Xeon).", "Our DFT code, r²SCAN single point, 2 runs (9 atoms): 15 s (60 k-points, spin-polarised) and 18 s (192 k-points, light settings) on 4 vCPUs (AMD EPYC).", "Our DFT code, r²SCAN single point, 8 runs: from 7 s (9 atoms, 192 k-points, spin-polarised, light settings) to 26 s (18 atoms, 96 k-points, spin-polarised, light settings) on 16 vCPUs, summing to 2.0 min.", "Our DFT code, r²SCAN relaxation (9 atoms, 240 k-points, 5 steps): 13 s on 16 vCPUs (AMD EPYC).", "Our DFT code, r²SCAN single point with band energies (9 atoms, 320 k-points, bands at 432 k-points): 12 s on 16 vCPUs (AMD EPYC).", "Our DFT code, r²SCAN single point with density of states (9 atoms, 120 k-points, 960-point k-mesh for the density of states): 8 s on 16 vCPUs (AMD EPYC).", "Our DFT code, r²SCAN+SOC single point with density of states (9 atoms, 120 k-points, 960-point k-mesh for the density of states): 49 s on 16 vCPUs (AMD EPYC).", "Together these used 57 vCPU-minutes."]}}